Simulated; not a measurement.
{"material": "amorphous SiO₂/largely crystalline HfO₂ with an oxide layer of 75% Ac and 25% Pb", "family": "dipole layers between amorphous silica and largely crystalline hafnia", "design": {"dopant": "Pb", "codopant": "Ac", "share": 75}, "added_cations_1e14_per_cm2": {"Ac": 5.44, "Pb": 1.81}, "method": "Learned potentials made this structure. NEP89 quenched the two films, and PET-MAD relaxed them, and then, with every mass set to 25 u, melted the middle of the stack at 5000 K, held it at 3200 K for 4.5 ps, cooled it to 1400 K in 9 ps and then to 100 K, and relaxed it. r²SCAN at 500 eV (PAW, Γ point, dipole correction) then relaxed it for up to 12 steps, towards 0.12 eV/Å. Atoms tagged 0 stayed where the potentials put them, and those tagged 2 moved as one body. The undoped stacks' and crystalline oxides' values were calculated beforehand in the DFT code, with the same PAW files. A threshold shift is the vacuum step of a blank, which is the same stack with a layer of HfO₂, less this stack's.", "check_against_measurements": "This method missed its check: for six elements, differences between mean shifts were 0.32 V off, where 0.25 was allowed and predicting no change gives 0.44. That supports a large change's direction, and not its size. The other quantities are unchecked. No measured shift was compared for Ac. No measured shift was compared for Pb.", "limits": "There is no silicon channel, gate metal or fixed charge, and the layer was put at the interface by hand. The potentials have no explicit long-range electrostatics. PET-MAD's energies favour large dipoles more than r²SCAN's do, so it probably exaggerates differences between layers. The slab's free faces can set its gap. The melt's height is fixed by an assumed volume for each oxide, which the added thickness mostly repeats.", "note": "This is one small glass. Its step scatters from glass to glass by 0.6 to 1.2 V, depending on the layer, so only the mean of many is a prediction. A state's shares are as the DFT code divides it among the atoms, and another division would give other shares.", "zero_of_the_shifts": "The blank only adds HfO₂ to HfO₂, which should shift nothing, yet its vacuum step lies 0.26 ± 0.05 V from that of the stack with no layer, for an unknown cause. So the zero of these shifts is unsure by about that much, and those from the blank were mostly more negative than the measured ones.", "threshold_shift_of_all_cells_V": {"mean": -0.815, "standard_error": 0.072, "cells": 127, "mean_from_the_stack_with_no_layer": -0.549}, "r2SCAN": {"vacuum_step_hafnia_less_silica_eV": 0.513, "slab_gap_eV": 3.493, "highest_filled_state_shares": {"O": 0.95, "Si": 0.0, "Hf": 0.05, "Ac": 0.0, "Pb": 0.0}, "lowest_empty_state_shares": {"O": 0.63, "Si": 0.21, "Hf": 0.01, "Ac": 0.05, "Pb": 0.09}, "threshold_shift_V": -2.153, "largest_force_left_eV_per_angstrom": 0.102, "dopants": {"Ac": {"effective_coordination_number": 5.52, "oxygen_bond_angstrom": 2.534, "share_of_its_oxygens_on_Si": 0.33, "share_of_its_oxygens_on_Hf": 0.7}, "Pb": {"effective_coordination_number": 3.55, "oxygen_bond_angstrom": 2.359, "share_of_its_oxygens_on_Si": 0.5, "share_of_its_oxygens_on_Hf": 0.38}}, "Si_O_Si_bridges": 42, "oxygens_on_one_Si": 12, "O_O_bonds": 0}, "HSE06_on_that_structure": {"vacuum_step_hafnia_less_silica_eV": 0.498, "slab_gap_eV": 4.458}, "structure_from_the_learned_potentials": {"cell_angstrom": [10.5, 10.5, 30.0], "elements": "O O Si O Si O Si O O O O Si O Si O O Si O O O O O O Si O O O O Si O O O Si Si Si O O Si O O Si O Si O O Si Si O O Si O Si Si O Si Si O O O O O O O O O O O Si O O Si Si O O Hf Hf O O O Hf Hf O O O O Hf Hf O Hf O Hf Hf O O O O O O O Hf Hf O O O O O O O O O Hf Hf O O O Hf Hf O O Hf O Hf O O O O Hf O Hf Hf O Hf Hf O O O O O Hf O Hf O O O O O Ac O Ac O O Ac Ac O Pb O Pb O O Ac Ac O O", "tags": "0000110011101101010100000011000010000101101100111010111101000110010010101112212211121221222121112122111121111221121212222122211122211222121212211111111111111111111", "positions_angstrom": [[2.664, 7.051, 7.561], [5.564, 3.476, 8.032], [6.219, 0.589, 7.062], [2.446, 10.055, 8.972], [4.272, 4.232, 11.87], [4.887, 3.588, 13.194], [6.163, 3.412, 6.532], [1.375, 8.033, 5.528], [0.651, 9.66, 14.474], [6.658, 6.766, 10.194], [10.085, 7.474, 12.426], [8.824, 4.387, 7.35], [8.325, 1.706, 10.615], [8.524, 1.193, 12.127], [7.292, 1.156, 8.174], [0.896, 5.821, 10.767], [5.41, 6.345, 6.038], [4.005, 7.2, 9.866], [6.736, 7.254, 5.729], [9.843, 0.007, 9.442], [0.376, 8.959, 7.78], [8.032, 5.595, 8.03], [9.531, 3.603, 8.59], [0.558, 3.048, 8.612], [3.46, 4.846, 8.61], [6.916, 9.828, 6.328], [4.953, 5.727, 11.796], [7.094, 4.614, 17.082], [0.179, 8.973, 6.181], [4.008, 6.889, 5.344], [3.392, 2.081, 8.632], [5.607, 4.732, 5.714], [1.184, 4.342, 11.346], [7.649, 8.38, 6.52], [3.836, 6.4, 8.488], [9.908, 4.815, 6.209], [5.872, 1.86, 6.065], [0.746, 0.248, 13.281], [5.21, 6.528, 7.637], [0.854, 8.475, 10.315], [10.204, 3.032, 13.803], [7.77, 8.082, 8.13], [5.22, 7.078, 10.924], [9.169, 6.951, 10.055], [9.162, 8.438, 5.882], [3.307, 0.58, 8.01], [7.886, 6.818, 9.092], [2.113, 0.156, 12.432], [0.266, 4.055, 12.66], [0.934, 4.253, 6.104], [9.78, 0.156, 12.423], [4.21, 3.451, 8.896], [8.189, 0.444, 9.511], [8.835, 2.469, 13.088], [0.731, 9.63, 9.173], [4.331, 0.61, 15.972], [0.987, 2.714, 5.482], [4.61, 3.371, 10.504], [1.383, 4.032, 7.633], [1.86, 5.415, 5.47], [4.829, 0.07, 7.758], [1.057, 3.206, 10.164], [3.863, 2.11, 16.188], [2.594, 0.757, 6.555], [7.766, 3.491, 6.55], [7.15, 0.562, 12.795], [0.278, 0.039, 5.675], [2.464, 6.873, 5.941], [7.443, 9.811, 10.357], [0.528, 1.597, 7.864], [0.035, 7.2, 10.911], [1.073, 1.298, 6.334], [0.8, 5.343, 19.145], [4.7, 4.503, 18.421], [9.504, 5.371, 20.336], [2.42, 8.725, 24.235], [0.949, 8.728, 22.842], [10.311, 3.513, 20.946], [8.92, 8.736, 22.634], [2.421, 1.723, 24.234], [9.009, 8.729, 20.029], [7.48, 10.098, 20.275], [7.576, 7.486, 20.513], [1.274, 10.476, 24.656], [2.366, 0.236, 20.269], [2.42, 5.221, 24.232], [10.337, 3.474, 23.119], [2.418, 2.795, 20.136], [7.674, 5.227, 24.219], [3.718, 6.974, 24.605], [5.083, 6.976, 23.129], [3.997, 1.569, 20.537], [3.717, 10.474, 24.61], [9.751, 3.75, 15.172], [5.049, 3.397, 20.922], [8.416, 9.491, 17.984], [8.92, 1.726, 22.637], [0.667, 1.743, 14.017], [0.952, 5.224, 22.836], [5.081, 10.475, 23.132], [6.849, 0.275, 18.501], [0.464, 8.899, 18.916], [4.946, 10.358, 21.088], [6.8, 2.817, 15.122], [3.666, 8.729, 22.649], [5.881, 0.352, 16.59], [10.163, 7.532, 16.313], [7.634, 2.185, 18.188], [2.272, 7.121, 16.774], [6.196, 8.726, 22.836], [5.084, 3.474, 23.129], [1.626, 8.966, 20.65], [9.213, 6.829, 18.718], [6.198, 1.724, 22.842], [3.408, 9.898, 16.565], [10.339, 6.976, 23.118], [7.02, 0.578, 14.888], [8.971, 6.979, 24.587], [6.528, 10.473, 24.654], [7.673, 8.727, 24.221], [8.924, 5.227, 22.634], [6.281, 3.558, 19.205], [1.273, 3.476, 24.656], [8.969, 10.478, 24.598], [3.67, 1.722, 22.648], [10.472, 7.255, 20.994], [0.69, 7.03, 18.096], [5.34, 1.624, 19.049], [7.675, 1.724, 24.225], [10.335, 10.478, 23.122], [3.718, 3.471, 24.605], [5.919, 8.566, 20.59], [0.682, 1.783, 20.253], [6.198, 5.227, 22.835], [6.529, 3.479, 24.65], [1.276, 6.973, 24.65], [4.851, 6.974, 21.012], [8.968, 3.477, 24.59], [3.859, 8.156, 17.537], [3.67, 5.221, 22.649], [8.244, 3.099, 16.445], [0.952, 1.726, 22.84], [6.53, 6.977, 24.649], [0.133, 1.574, 18.444], [7.598, 9.201, 14.859], [8.669, 1.132, 15.866], [10.497, 10.376, 16.863], [5.099, 6.971, 16.644], [4.419, 0.165, 12.048], [2.666, 7.711, 19.321], [4.822, 0.348, 14.373], [4.841, 4.313, 16.057], [7.609, 7.245, 16.618], [2.675, 4.344, 11.941], [1.056, 7.389, 14.598], [7.34, 6.392, 14.238], [7.154, 4.505, 13.116], [5.275, 8.382, 11.861], [7.798, 4.559, 19.885], [7.842, 8.347, 12.655], [3.163, 5.198, 20.229], [5.495, 9.012, 18.634], [10.44, 10.282, 20.965]]}, "structure_after_r2SCAN": {"cell_angstrom": [10.5, 10.5, 30.0], "elements": "O O Si O Si O Si O O O O Si O Si O O Si O O O O O O Si O O O O Si O O O Si Si Si O O Si O O Si O Si O O Si Si O O Si O Si Si O Si Si O O O O O O O O O O O Si O O Si Si O O Hf Hf O O O Hf Hf O O O O Hf Hf O Hf O Hf Hf O O O O O O O Hf Hf O O O O O O O O O Hf Hf O O O Hf Hf O O Hf O Hf O O O O Hf O Hf Hf O Hf Hf O O O O O Hf O Hf O O O O O Ac O Ac O O Ac Ac O Pb O Pb O O Ac Ac O O", "tags": "0000110011101101010100000011000010000101101100111010111101000110010010101112212211121221222121112122111121111221121212222122211122211222121212211111111111111111111", "positions_angstrom": [[2.664, 7.051, 7.561], [5.564, 3.476, 8.032], [6.219, 0.589, 7.062], [2.446, 10.055, 8.972], [4.356, 4.232, 11.818], [4.98, 3.551, 13.1], [6.163, 3.412, 6.532], [1.375, 8.033, 5.528], [0.994, 9.758, 14.216], [6.685, 6.75, 10.162], [10.181, 7.396, 12.372], [8.824, 4.387, 7.35], [8.46, 1.733, 10.52], [8.779, 1.255, 12.031], [7.292, 1.156, 8.174], [0.962, 5.818, 10.574], [5.41, 6.345, 6.038], [4.03, 7.205, 9.851], [6.736, 7.254, 5.729], [9.833, -0.044, 9.397], [0.376, 8.959, 7.78], [8.032, 5.595, 8.03], [9.531, 3.603, 8.59], [0.558, 3.048, 8.612], [3.46, 4.846, 8.61], [6.916, 9.828, 6.328], [5.004, 5.724, 11.744], [7.277, 4.703, 16.875], [0.179, 8.973, 6.181], [4.008, 6.889, 5.344], [3.392, 2.081, 8.632], [5.607, 4.732, 5.714], [1.271, 4.39, 11.258], [7.649, 8.38, 6.52], [3.836, 6.4, 8.488], [9.908, 4.815, 6.209], [5.872, 1.86, 6.065], [1.045, 0.376, 13.058], [5.21, 6.528, 7.637], [0.899, 8.465, 10.286], [10.431, 3.114, 13.708], [7.77, 8.082, 8.13], [5.256, 7.091, 10.911], [9.208, 6.973, 10.015], [9.162, 8.438, 5.882], [3.307, 0.58, 8.01], [7.907, 6.821, 9.09], [2.36, 0.339, 12.147], [0.399, 4.214, 12.598], [0.934, 4.253, 6.104], [10.072, 0.266, 12.228], [4.21, 3.451, 8.896], [8.201, 0.454, 9.484], [9.087, 2.543, 12.957], [0.75, 9.625, 9.174], [4.491, 0.721, 15.732], [0.987, 2.714, 5.482], [4.681, 3.338, 10.463], [1.383, 4.032, 7.633], [1.86, 5.415, 5.47], [4.829, 0.07, 7.758], [1.086, 3.189, 10.142], [3.975, 2.207, 15.913], [2.594, 0.757, 6.555], [7.766, 3.491, 6.55], [7.42, 0.61, 12.678], [0.278, 0.039, 5.675], [2.464, 6.873, 5.941], [7.349, 9.871, 10.274], [0.528, 1.597, 7.864], [0.099, 7.17, 10.854], [1.073, 1.298, 6.334], [0.935, 5.447, 18.847], [4.861, 4.614, 18.138], [9.634, 5.5, 20.04], [2.535, 8.858, 23.921], [1.065, 8.861, 22.527], [10.445, 3.638, 20.644], [9.036, 8.87, 22.32], [2.537, 1.856, 23.92], [9.156, 8.888, 19.738], [7.621, 10.235, 20.043], [7.737, 7.612, 20.194], [1.39, 10.61, 24.341], [2.479, 0.358, 19.982], [2.536, 5.354, 23.918], [10.453, 3.608, 22.805], [2.547, 2.905, 19.79], [7.79, 5.36, 23.905], [3.834, 7.107, 24.291], [5.199, 7.109, 22.815], [4.111, 1.69, 20.226], [3.833, 10.608, 24.296], [10.006, 3.819, 15.077], [5.169, 3.519, 20.632], [8.564, 9.609, 17.754], [9.036, 1.859, 22.323], [0.944, 1.855, 13.832], [1.068, 5.357, 22.522], [5.197, 10.609, 22.818], [7.003, 0.402, 18.274], [0.603, 9.01, 18.621], [5.068, 10.475, 20.772], [7.029, 2.926, 14.9], [3.782, 8.863, 22.335], [6.024, 0.497, 16.391], [10.372, 7.662, 16.018], [7.796, 2.289, 17.986], [2.46, 7.188, 16.514], [6.312, 8.86, 22.522], [5.2, 3.608, 22.814], [1.765, 9.081, 20.356], [9.374, 6.918, 18.411], [6.314, 1.857, 22.528], [3.587, 9.981, 16.302], [10.455, 7.109, 22.804], [7.211, 0.654, 14.741], [9.087, 7.112, 24.273], [6.644, 10.607, 24.34], [7.789, 8.86, 23.906], [9.04, 5.361, 22.32], [6.425, 3.674, 18.932], [1.389, 3.609, 24.342], [9.085, 10.612, 24.283], [3.786, 1.856, 22.334], [10.615, 7.396, 20.689], [0.852, 7.134, 17.811], [5.483, 1.741, 18.776], [7.791, 1.858, 23.911], [10.451, 10.612, 22.808], [3.834, 3.604, 24.29], [6.075, 8.685, 20.303], [0.808, 1.917, 19.94], [6.314, 5.36, 22.52], [6.644, 3.612, 24.336], [1.392, 7.106, 24.336], [5.005, 7.107, 20.715], [9.084, 3.61, 24.276], [4.033, 8.248, 17.265], [3.786, 5.355, 22.334], [8.444, 3.197, 16.285], [1.068, 1.86, 22.526], [6.646, 7.111, 24.334], [0.256, 1.751, 18.135], [7.764, 9.267, 14.729], [8.858, 1.238, 15.662], [10.688, 10.46, 16.576], [5.26, 7.075, 16.362], [4.705, 0.31, 11.848], [2.808, 7.842, 19.044], [5.032, 0.428, 14.165], [4.996, 4.451, 15.763], [7.766, 7.324, 16.484], [2.767, 4.393, 11.813], [1.305, 7.476, 14.35], [7.403, 6.34, 13.993], [7.314, 4.459, 12.928], [5.364, 8.387, 11.827], [7.939, 4.666, 19.636], [7.922, 8.33, 12.575], [3.3, 5.299, 19.919], [5.664, 9.1, 18.345], [10.558, 10.412, 20.654]]}, "run_times": ["melt and quench of 2 cells with the learned potential PET-MAD, 64 runs (163 atoms): 2,033 to 6,212 s each on 4 vCPUs (AMD EPYC, Intel Xeon).", "r²SCAN relaxation, 128 runs (163 atoms): 341 to 1,994 s each on 16 vCPUs (AMD EPYC, Intel Xeon).", "HSE06 single point, 4 runs (163 atoms): 802 to 1,280 s each on 16 vCPUs (AMD EPYC, Intel Xeon)."]}